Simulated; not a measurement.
{"formula": "La6Bi2AsSe3", "space_group": "C2/m", "property": "electric field gradients and quadrupole couplings", "method": {"name": "r²SCAN+rVV10", "program": "dft", "known_error": "In our tests on 74 crystals, 83 quadrupole couplings of various elements lay typically 10% from the measured ones, and within 25% four times in five, though small ones can be far off."}, "notes": ["The gradients are for atoms at rest. Vzz is the tensor's principal value of largest size. A coupling is the size of eQVzz/h, for the isotope's tabulated quadrupole moment Q (Stone, IAEA, INDC(NDS)-0833, 2021, and for Bi arXiv:2503.19488). A site's number counts its element's sites in the structure's order. The gradients are calculated with harder PAW data than usual, which can change the gradients at elements other than Bi by about a tenth.", "Spin–orbit coupling is left out, which can move the gradients at and beside Bi. In our tests it moved some heavy elements' by next to nothing, and Bi's in Bi₂Se₃ by over half."], "caution": "Some of these results are doubtful; see the notes after them.", "structure": {"cell": {"a": 19.321, "b": 4.445, "c": 8.89, "beta": 102.75}, "sites": [["La", "4i", 0.1619, 0, 0.5942], ["La", "4i", 0.1625, 0, 0.0708], ["La", "4i", 0.4961, 0, 0.2378], ["Bi", "4i", 0.3333, 0, 0.665], ["As", "2a", 0, 0, 0], ["Se", "2c", 0, 0, 0.5], ["Se", "4i", 0.3313, 0, 0.1644]], "relaxed_in": "r²SCAN+rVV10", "starting_structure": "a calculated one from the Alexandria database"}, "values": {"sites": {"La1": {"Vzz_1e21_V_per_m2": 0.93, "asymmetry": 0.63, "isotope": "139La", "quadrupole_coupling_size_MHz": 4.61, "highest_NQR_line_MHz": 0.947}, "La2": {"Vzz_1e21_V_per_m2": 1.27, "asymmetry": 0.69, "isotope": "139La", "quadrupole_coupling_size_MHz": 6.32, "highest_NQR_line_MHz": 1.29}, "La3": {"Vzz_1e21_V_per_m2": 1.28, "asymmetry": 0.81, "isotope": "139La", "quadrupole_coupling_size_MHz": 6.37, "highest_NQR_line_MHz": 1.27}, "Bi": {"Vzz_1e21_V_per_m2": 2.81, "asymmetry": 0.33, "Vzz_axis": "at 53° to its shortest bond (to La)", "isotope": "209Bi", "quadrupole_coupling_size_MHz": 28.7, "highest_NQR_line_MHz": 4.74}, "As": {"Vzz_1e21_V_per_m2": 1.33, "asymmetry": 0.25, "isotope": "75As", "quadrupole_coupling_size_MHz": 10.0, "highest_NQR_line_MHz": 5.05}, "Se1": {"Vzz_1e21_V_per_m2": -3.84, "asymmetry": 0.14}, "Se2": {"Vzz_1e21_V_per_m2": -2.13, "asymmetry": 0.79}}}, "ground_state": {"method": "r²SCAN+rVV10", "program": "dft", "energy_above_hull_meV_per_atom": 33, "magnetic_order": "none"}, "notes_on_the_results": {"notes": ["At Bi, a coarser mesh of k-points changes the gradient by 13%.", "By Löwdin's projections, Bi's p orbital along the axis of Vzz holds 1.28 electrons, and the two across it 1.27 each on average. These counts move charge from anions to cations, so they compare only between sites with like neighbours, and to about 0.03 electron. In our tests an imbalance of under 0.2 electron followed the gradient poorly.", "At La1, La2, La3, As, Se1 and Se2, a coarser mesh of k-points may change the gradient by up to a quarter, or by 0.04 × 10²¹ V/m² where it is small.", "Where the asymmetry is near 1, Vzz's sign and axis say little."]}, "run_times": {"this_property": ["r²SCAN+rVV10 single point with electric field gradients, 2 runs (12 atoms, 800 eV cutoff): 72 s (270 k-points) and 1.8 min (588 k-points) on 16 vCPUs (AMD EPYC).", "r²SCAN+rVV10 single point (12 atoms, 270 k-points): 38 s on 16 vCPUs (AMD EPYC).", "Together these used 58 vCPU-minutes."]}}